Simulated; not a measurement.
{"formula": "BaYbFe4O7", "space_group": "P2_1", "property": "a calculation that gave no result", "of": {"calculation": "harmonic phonons", "settings": {"functional": "r2SCAN+U", "listed": true}}, "method": {"name": "harmonic phonons, for the crystal as relaxed in r²SCAN+U (U = 2.5 eV on Fe)", "program": "dft"}, "notes": ["The remaining notes are on the crystal's structure and ground state.", "r²SCAN binds trivalent Yb too weakly, by about 0.6 eV for each Yb atom beyond its usual error, and divalent YbCl₂ by 0.4, in our tests against measurement. It also puts Yb's filled 4f levels too high, which narrows the gap of a compound of divalent Yb or closes it.", "Beside the open 4f shell of trivalent Ce, Eu or Yb, the gap in r²SCAN+U usually opens at the 4f levels, and was 4 to 8 times too narrow in our tests on five oxides.", "r²SCAN+U can choose the wrong magnetic order, or give one to a crystal that really has none.", "With a U, an order of the d orbitals can distort a crystal far more than it really does."], "caution": "The crystal's structure or ground state is in some doubt; see the notes after the results.", "structure": {"cell": {"a": 6.232, "b": 9.126, "c": 6.285, "beta": 91.11}, "sites": [["Ba", "2a", 0.2363, 0, 0.2676], ["Yb", "2a", 0.2447, 0.2521, 0.7501], ["Fe", "2a", 0.0113, 0.8738, 0.771], ["Fe", "2a", 0.2384, 0.6273, 0.4911], ["Fe", "2a", 0.2845, 0.6313, 0.9715], ["Fe", "2a", 0.4987, 0.8706, 0.7339], ["O", "2a", 0.0279, 0.243, 0.4579], ["O", "2a", 0.0488, 0.7795, 0.0383], ["O", "2a", 0.2254, 0.4968, 0.7379], ["O", "2a", 0.2352, 0.4969, 0.2322], ["O", "2a", 0.2458, 0.0007, 0.7197], ["O", "2a", 0.4356, 0.2199, 0.0527], ["O", "2a", 0.461, 0.7716, 0.4431]], "relaxed_in": "r²SCAN+U (U = 2.5 eV on Fe)", "starting_structure": "a calculated one from the Materials Project"}, "ground_state": {"method": "r²SCAN+U", "program": "dft", "energy_above_hull_meV_per_atom": 30, "magnetic_order": "ferrimagnetic"}, "notes_on_the_results": {"notes": ["It was stopped before it finished.", "The remaining notes are on the crystal's structure and ground state.", "The crystal's relaxation began in space group I-4 with 13 atoms in the primitive cell, and didn't keep that symmetry.", "The lowest calculated mixture of competing phases rests on the fitted energy of Fe, with which that metal's compounds are usually off by 0.1 eV for each of its atoms, and seldom by over 0.3. Alloys and other metal-rich compounds of Fe are left out in r²SCAN+U, and one of them might lower the mixture.", "Against the structure on which the magnetic orders were first compared, the lowest one's relaxation strains the crystal by up to 2.4% and shifts atoms by up to 0.20 Å.", "The ground state's band edges weren't searched for again with spin–orbit coupling, so its gap with that may be too wide."]}, "run_times": {"this_calculation": ["r²SCAN+U single point, 212 runs (spin-polarised): from 8.4 min (26 atoms, 128 k-points) to 3.7 h (52 atoms, 64 k-points) on 16 vCPUs, summing to 296 h.", "r²SCAN+U single point, 96 runs (spin-polarised): from 10 min (26 atoms, 128 k-points) to 1.7 h (52 atoms, 64 k-points) on 32 vCPUs, summing to 73 h.", "r²SCAN+U single point, with its SCF unconverged, 391 runs (spin-polarised): from 8.4 min (26 atoms, 128 k-points) to 4.4 h (52 atoms, 64 k-points) on 16 vCPUs, summing to 494 h.", "Together these used 14960 vCPU-hours."]}}